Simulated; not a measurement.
{"title": "On CaF₂(111), one Ca atom takes 2 HCOO in exchange for the surface's halide", "sort": "ligand exchange", "process": "A model of a step in thermal atomic layer etching. Materials and reagents are varied systematically, so this pair needn't be a known or workable etch.", "surface": "CaF₂(111). The reacting atom is one of the top Ca atoms, chosen for its low coordination. It starts with 7 F as neighbours, of which no F is terminal.", "notation": "Each energy is that of its equation's right side less the left, so it's negative where energy is released. What isn't in square brackets is a gas.", "series": [{"series": "On fluorides and fluorinated surfaces, a metal atom takes 2 HCOO in exchange for the surface's halide", "what_changes": "the surface", "here": "CaF₂(111)"}, {"series": "On the (111) face of a fluorite difluoride, a metal atom takes 2 HCOO in exchange for the surface's halide", "what_changes": "the compound", "here": "CaF₂"}, {"series": "On CaF₂(111), one Ca atom takes 2 of an anionic ligand in exchange for the surface's halide", "what_changes": "the ligand", "here": "HCOO"}, {"series": "On CaF₂(111), one Ca atom takes one HCOO after another", "what_changes": "their number", "here": 2}, {"series": "On fluorides and fluorinated surfaces, a metal atom takes as many HCOO as its valence", "what_changes": "the surface", "here": "CaF₂(111)"}], "method": {"slab": "The slab was cut from the crystal, at r²SCAN+rVV10's lattice, as a stoichiometric and nonpolar one whose ending the learned potential PET-MAD chose. Both its sides were relaxed in r²SCAN+rVV10 before its lowest atoms were held. For this record DFT relaxed all but the 24 held atoms of the slab's 108 (Ca₃₆F₇₂), in a periodic cell of 13.27 by 13.27 Å at 60° (1.52 nm²) that is 27.5 Å high.", "dft": "Plane-wave PAW DFT in our DFT code, with a cutoff of 570 eV (around which the plane waves fade out), the Γ point alone, Gaussian smearing of 0.02 eV and a dipole correction. Each gas is one molecule in a box, at the same cutoff. Structures were converged on r²SCAN+rVV10's own forces, to 0.03 eV/Å unless a doubt says otherwise, by our optimiser, in which a learned potential only chooses the next point. Each energy is then a single point with a search for lower electronic states, magnetic ones included. The values in HSE06-D3(BJ), rev-vdW-DF2, RPBE and ωB97M-V are such single points on r²SCAN+rVV10's structures, and not those methods' own minima or saddles. RPBE has no dispersion term, so can put a state that dispersion binds, as it does a large adsorbed molecule, far too high. The values on a finer k-mesh are single points on the same structures.", "search": "Each changed surface was searched with the potential PET-MAD-S 1.6, learned from r²SCAN without spin, with D3(BJ) added, in 144 to 480 relaxations from random starts, short hot dynamics, ligands placed anew and hops of anions. Only forms in which every ligand is whole and bonded to the reacting atom, and no other metal atom has moved by over 1.6 Å, were counted. Those counts include a deeper search, from new starts and with more moves of anions, for the surface with 2 HCOO on its Ca atom and 2 F fewer and the surface without its Ca atom and 2 F. The vacancy was also searched without the limit on moves, which gained 0.1 eV at most. Molecules' shapes and spins were searched with the learned potential OrbMol-v2. DFT relaxed the lowest one or few of each, and its own lowest is given. A lower form may exist.", "crystal": "The bulk crystal is CaF₂ in the space group Fm-3m, relaxed in r²SCAN+rVV10, with a 7×7×7 mesh of k-points."}, "known_errors": ["This sort missed our check against the temperatures at which chlorosilanes and TiCl₄ begin to etch fluoride powders, which tests only an order. Over 17 cases, the energy of an atom's whole removal from one flat face in r²SCAN+rVV10 put 28 of 38 like pairs (74%) in the measured order, where the mark was 75% and chance gives 50%. Those cases rest on seven slabs, and no other ligand or sort of surface was tested.", "A search with twice the effort and another seed led DFT to a form of one of the changed surfaces over 0.1 eV lower in 11 of 46 repeated cases (by up to 1.33 eV). Those repeats were made without any deeper search. On halides, slabs with 1.5 to 2.1 times the atoms changed 12 cases' energies by 0.076 eV on average (2.1% of their mean size), and by at most 0.22. VASP, on the same structures and where it found the same total moments, changed 26 cases' energies by 0.035 eV on average (1.3% of their mean size), and by at most 0.18. A finer k-mesh changed 24 cases' energies by 0.007 eV on average (0.2% of their mean size), and by at most 0.08.", "With two or more ligands on the atom, one search alone can miss a far lower form. ", "Molecules and crystals passed our check of the changes between like cases, against measured or tabulated enthalpies, which include the vibrations that these energies lack. r²SCAN+rVV10's mean errors, with their shares of the enthalpies' mean size, were 0.17 eV (5%) for 19 sublimations of halides, 0.10 eV (9%) for 13 gaseous dimers and adducts, 0.31 eV (33%) for 9 gas reactions that each exchange two to four F for Cl (half of it from InF₃ alone) and 0.33 eV (35%) for 4 reactions that form gaseous acetylacetonates. In the first two groups its values mostly lie above the enthalpies. On r²SCAN+rVV10's structures the four shares were 4, 8, 50 and 52% in HSE06-D3(BJ); 11, 10, 39 and 46% in rev-vdW-DF2; 43, 42, 41 and 53% in RPBE; 4, 5, 35 and 24% in ωB97M-V.", "Energies are electronic ones, extrapolated to no smearing, with no zero-point, thermal or entropy terms and no spin–orbit coupling. They hold for this slab and coverage, and the slab's size wasn't varied for this case.", "These are differences between minima. No barrier was calculated, nor any decomposition of the ligands, and each gas is the one written molecule, though some would condense or form larger ones."], "values": [{"quantity": "energy to take up the last ligand from its acid", "definition": "[the surface with 1 HCOO on its Ca atom and 1 F fewer] + HCOOH → [the surface with 2 HCOO on its Ca atom and 2 F fewer] + HF", "eV": {"r²SCAN+rVV10": 0.1, "HSE06-D3(BJ)": 0.06, "rev-vdW-DF2": 0.16, "RPBE": 0.48, "ωB97M-V": 0.09, "r²SCAN+rVV10 on a finer k-mesh": 0.1}, "agreement": "The 4 methods with dispersion agree on the sign, and span 0.10 eV. RPBE, without dispersion, has the same sign as r²SCAN+rVV10."}, {"quantity": "energy for the atom to leave with its ligands", "definition": "[the surface with 2 HCOO on its Ca atom and 2 F fewer] → [the surface without its Ca atom and 2 F] + Ca(HCOO)₂", "eV": {"r²SCAN+rVV10": 5.47, "HSE06-D3(BJ)": 5.44, "rev-vdW-DF2": 4.89, "RPBE": 3.27, "ωB97M-V": 5.54, "r²SCAN+rVV10 on a finer k-mesh": 5.47}, "agreement": "The 4 methods with dispersion agree on the sign, and span 0.65 eV, or 12% of r²SCAN+rVV10's value. RPBE, without dispersion, has the same sign as r²SCAN+rVV10."}, {"quantity": "energy for the atom to leave as its plain halide", "definition": "[the starting surface] → [the surface without its Ca atom and 2 F] + CaF₂", "eV": {"r²SCAN+rVV10": 6.55, "HSE06-D3(BJ)": 6.46, "rev-vdW-DF2": 5.92, "RPBE": 4.75, "ωB97M-V": 6.66, "r²SCAN+rVV10 on a finer k-mesh": 6.55}, "agreement": "The 4 methods with dispersion agree on the sign, and span 0.74 eV, or 11% of r²SCAN+rVV10's value. RPBE, without dispersion, has the same sign as r²SCAN+rVV10."}, {"quantity": "energy of the whole removal from this site", "definition": "[the starting surface] + 2 HCOOH → [the surface without its Ca atom and 2 F] + Ca(HCOO)₂ + 2 HF", "eV": {"r²SCAN+rVV10": 5.71, "HSE06-D3(BJ)": 5.56, "rev-vdW-DF2": 5.22, "RPBE": 4.19, "ωB97M-V": 5.76, "r²SCAN+rVV10 on a finer k-mesh": 5.71}, "agreement": "The 4 methods with dispersion agree on the sign, and span 0.54 eV, or 9% of r²SCAN+rVV10's value. RPBE, without dispersion, has the same sign as r²SCAN+rVV10."}, {"quantity": "energy of the whole removal from the bulk crystal", "definition": "[one Ca atom's share of the bulk crystal] + 2 HCOOH → Ca(HCOO)₂ + 2 HF", "eV": {"r²SCAN+rVV10": 3.77, "HSE06-D3(BJ)": 3.68, "rev-vdW-DF2": 3.43, "RPBE": 2.63, "ωB97M-V": 3.7}, "agreement": "The 4 methods with dispersion agree on the sign, and span 0.34 eV, or 9% of r²SCAN+rVV10's value. RPBE, without dispersion, has the same sign as r²SCAN+rVV10."}], "states": {"about": "All of these are r²SCAN+rVV10's, unless a key names another method. An atom's number is its place in the cell, and a bonded neighbour is any atom within about 1.3 times the sum of the covalent radii. A slab's gap and edges are those of the whole thin slab at its k-points, surface states and underside included, so they aren't the material's own. Where a molecule has no bound empty level, its LUMO is a state of its box. The dipole is the whole cell's, and is positive where its positive end is on top. Numbers differ from state to state. Positions are those of the reacting atom, its ligands and their bonded neighbours, or of the atoms around a vacancy, with the vacuum along +z.", "each": [{"state": "the starting surface", "formula": "Ca₃₆F₇₂", "bonded_neighbours_Å": {"Ca16": "F64 2.33, F96 2.35, F65 2.35, F86 2.35, F84 2.35, F67 2.35, F87 2.35"}, "bonds_that_tie_it_to_the_surface_Å": {"Ca16": [2.33, 2.35, 2.35, 2.35, 2.35, 2.35, 2.35]}, "bader_charges_e": {"Ca16": 1.7}, "gap_eV": {"r²SCAN+rVV10": 7.54, "HSE06-D3(BJ)": 8.63}, "band_edges_from_the_vacuum_eV": {"r²SCAN+rVV10": {"highest_filled": -8.5, "lowest_empty": -0.96}, "HSE06-D3(BJ)": {"highest_filled": -9.56, "lowest_empty": -0.93}}, "dipole_e_Å": 0.03, "positions_Å": "Ca16 9.95 9.58 13.05; F64 9.95 9.58 10.71; F65 7.74 9.58 12.25; F67 11.06 7.66 12.26; F84 11.06 11.49 12.26; F86 8.85 7.66 13.84; F87 12.16 9.58 13.84; F96 8.85 11.49 13.85"}, {"state": "the surface with 1 HCOO on its Ca atom and 1 F fewer", "formula": "Ca₃₆CHO₂F₇₁", "other_starts_relaxed_by_dft_lie_higher_by_eV": [0.0, 0.0], "bonded_neighbours_Å": {"Ca16": "F67 2.29, F87 2.32, F86 2.32, F95 2.35, F65 2.35, F64 2.38, O108 2.36, C109 3.09"}, "bonds_that_tie_it_to_the_surface_Å": {"Ca16": [2.29, 2.32, 2.32, 2.35, 2.35, 2.38]}, "ligands'_bonds_to_metal_atoms_Å": ["HCOO: O108–Ca16 2.36, O110–Ca33 2.44, O110–Ca36 2.44"], "rise_from_its_starting_place_Å": 0.06, "bader_charges_e": {"Ca16": 1.68, "O108": -1.27, "O110": -1.34, "sum over the ligands": -0.85}, "gap_eV": {"r²SCAN+rVV10": 6.08, "HSE06-D3(BJ)": 7.07}, "dipole_e_Å": -0.07}, {"state": "the surface with 2 HCOO on its Ca atom and 2 F fewer", "formula": "Ca₃₆C₂H₂O₄F₇₀", "other_starts_relaxed_by_dft_lie_higher_by_eV": [0.04, 0.1, 0.1], "bonded_neighbours_Å": {"Ca16": "F86 2.29, F67 2.29, F65 2.32, F94 2.35, F64 2.38, O111 2.36, O107 2.44, C112 3.09"}, "bonds_that_tie_it_to_the_surface_Å": {"Ca16": [2.29, 2.29, 2.32, 2.35, 2.38]}, "ligands'_bonds_to_metal_atoms_Å": ["HCOO: O107–Ca16 2.44, O107–Ca24 2.35, O107–Ca34 2.93, O109–Ca34 2.37", "HCOO: O111–Ca16 2.36, O113–Ca33 2.43, O113–Ca36 2.45"], "rise_from_its_starting_place_Å": 0.06, "bader_charges_e": {"Ca16": 1.68, "O107": -1.35, "O109": -1.27, "O111": -1.27, "O113": -1.34, "sum over the ligands": -1.68}, "gap_eV": {"r²SCAN+rVV10": 5.83, "HSE06-D3(BJ)": 6.93}, "band_edges_from_the_vacuum_eV": {"r²SCAN+rVV10": {"highest_filled": -7.11, "lowest_empty": -1.28}, "HSE06-D3(BJ)": {"highest_filled": -8.02, "lowest_empty": -1.09}}, "dipole_e_Å": -0.16, "positions_Å": "Ca16 9.97 9.39 13.11; Ca24 13.31 7.55 13.03; Ca33 9.97 13.49 13.05; Ca34 13.30 11.60 13.14; Ca36 6.56 11.53 13.04; F64 9.96 9.55 10.73; F65 7.80 9.67 12.35; F67 11.11 7.61 12.23; F86 8.82 7.54 13.78; F94 10.99 11.40 12.44; O107 12.12 9.16 14.25; C108 12.35 9.81 15.33; O109 12.81 10.96 15.36; H110 12.12 9.29 16.27; O111 9.50 10.15 15.29; C112 8.98 11.27 15.36; O113 8.59 11.95 14.34; H114 8.83 11.73 16.35"}, {"state": "HCOOH", "formula": "CH₂O₂", "bonded_neighbours_Å": {"H1": "O2 0.97"}, "bader_charges_e": {"H1": 0.59, "O4": -1.21}}, {"state": "HF", "formula": "HF", "bonded_neighbours_Å": {"H1": "F2 0.92"}, "bader_charges_e": {"H1": 0.72, "F2": -0.72}}, {"state": "the surface without its Ca atom and 2 F", "formula": "Ca₃₅F₇₀", "other_starts_relaxed_by_dft_lie_higher_by_eV": [0.26, 0.45], "bonded_neighbours_Å": {"F64": "Ca30 2.25, Ca35 2.25, Ca14 2.38", "F63": "Ca14 2.24, Ca31 2.25, Ca15 2.25", "F66": "Ca21 2.21, Ca23 2.29, Ca15 2.33", "F83": "Ca32 2.21, Ca33 2.29, Ca31 2.33", "F93": "Ca33 2.21, Ca23 2.21", "Ca23": "F93 2.21, F66 2.29, F84 2.37, F37 2.38, F44 2.39, F48 2.43, F86 2.49", "Ca33": "F93 2.21, F83 2.29, F85 2.37, F72 2.38, F44 2.39, F70 2.43, F92 2.49", "Ca35": "F71 2.22, F64 2.25, F74 2.26, F87 2.30, F78 2.31, F90 2.33"}, "gap_eV": {"r²SCAN+rVV10": 6.36, "HSE06-D3(BJ)": 7.39}, "dipole_e_Å": 0.2, "positions_Å": "Ca23 -0.04 7.70 13.10; Ca33 -0.04 11.45 13.10; Ca35 6.43 11.42 12.96; F63 9.95 9.58 10.56; F64 7.56 9.57 12.35; F66 -2.18 7.48 12.32; F83 -2.18 11.68 12.31; F93 -0.58 9.58 14.14"}, {"state": "Ca(HCOO)₂", "formula": "CaC₂H₂O₄", "bonded_neighbours_Å": {"Ca1": "O8 2.28, O2 2.28, O4 2.28, O6 2.28, C3 2.58, C7 2.58"}, "bader_charges_e": {"Ca1": 1.66, "O2": -1.29, "O4": -1.29, "O6": -1.29, "O8": -1.29}, "homo_lumo_gap_eV": {"r²SCAN+rVV10": 6.09, "HSE06-D3(BJ)": 6.9}, "positions_Å": "Ca1 8.22 7.75 9.50; O2 8.55 9.06 7.67; C3 9.07 8.07 7.08; O4 9.20 6.93 7.62; H5 9.43 8.21 6.05; O6 8.55 7.80 11.75; C7 7.36 7.42 11.92; O8 6.56 7.20 10.96; H9 6.99 7.29 12.95"}, {"state": "CaF₂", "formula": "CaF₂", "bonded_neighbours_Å": {"Ca1": "F3 1.98, F2 1.98"}, "bader_charges_e": {"Ca1": 1.65, "F3": -0.82}}]}, "run_times": ["r²SCAN+rVV10 relaxation in our DFT code, with the learned potential PET-MAD choosing the steps, 14 runs (105 to 114 atoms): 29 to 120 s each on 16 vCPUs (AMD EPYC, Intel Xeon).", "r²SCAN+rVV10 single point in our DFT code, with a search for lower electronic states, 19 runs (105 to 114 atoms): 48 to 536 s each on 16 vCPUs (AMD EPYC, AMD EPYC 9755, Intel Xeon, Intel Xeon 6975P-C).", "search for low forms with the learned potential PET-MAD and D3(BJ), 7 runs (105 to 114 atoms): 1,657 to 3,940 s each on 16 vCPUs (AMD EPYC).", "search for low forms with the learned potential PET-MAD and D3(BJ) (108 atoms): 2,636 s on 32 vCPUs (AMD EPYC).", "rev-vdW-DF2 single point in our DFT code, with a search for lower electronic states, 5 runs (105 to 114 atoms): 33 to 172 s each on 16 vCPUs (AMD EPYC, Intel Xeon).", "RPBE single point in our DFT code, with a search for lower electronic states, 5 runs (105 to 114 atoms): 28 to 60 s each on 16 vCPUs (AMD EPYC).", "HSE06-D3(BJ) single point in our DFT code, with a search for lower electronic states, 3 runs (108 to 114 atoms): 13 to 20 s each on one H100.", "ωB97M-V single point in our DFT code, with a search for lower electronic states, 3 runs (105 to 108 atoms): 31 to 35 s each on one H200.", "ωB97M-V single point in our DFT code, with a search for lower electronic states, 2 runs (111 to 114 atoms): 43 to 47 s each on one H100.", "search for a molecule's low forms with the learned potential OrbMol-v2, 4 runs (2 to 9 atoms): 8 to 17 s each on 8 vCPUs (AMD EPYC).", "r²SCAN+rVV10 relaxation of a molecule in our DFT code, with the learned potential OrbMol-v2 choosing the steps, 4 runs (2 to 9 atoms): 12 to 115 s each on 16 vCPUs (AMD EPYC, Intel Xeon).", "r²SCAN+rVV10 single point of a molecule in our DFT code, with a search for lower electronic states, 8 runs (2 to 9 atoms): 27 to 155 s each on 8 vCPUs (AMD EPYC, AMD EPYC 9755, Intel Xeon).", "rev-vdW-DF2 single point of a molecule in our DFT code, with a search for lower electronic states, 4 runs (2 to 9 atoms): 18 to 131 s each on 8 vCPUs (AMD EPYC, Intel Xeon).", "RPBE single point of a molecule in our DFT code, with a search for lower electronic states, 4 runs (2 to 9 atoms): 9 to 66 s each on 8 vCPUs (AMD EPYC, Intel Xeon).", "HSE06-D3(BJ) single point of a molecule in our DFT code, with a search for lower electronic states, 3 runs (2 to 5 atoms): 19 to 28 s each on 8 vCPUs (AMD EPYC).", "ωB97M-V single point of a molecule in our DFT code, with a search for lower electronic states, 3 runs (2 to 5 atoms): 57 to 72 s each on 8 vCPUs (AMD EPYC).", "HSE06-D3(BJ) single point in our DFT code, with a search for lower electronic states, 2 runs (105 atoms): 15 to 19 s each on one H200.", "HSE06-D3(BJ) single point of a molecule in our DFT code, with a search for lower electronic states (9 atoms): 10 s on one H100.", "ωB97M-V single point of a molecule in our DFT code, with a search for lower electronic states (9 atoms): 19 s on one H100.", "r²SCAN+rVV10 single point of the bulk crystal in our DFT code, with a search for lower electronic states (3 atoms): 4 s on 16 vCPUs (AMD EPYC).", "rev-vdW-DF2 single point of the bulk crystal in our DFT code, with a search for lower electronic states (3 atoms): 3 s on 16 vCPUs (AMD EPYC).", "RPBE single point of the bulk crystal in our DFT code, with a search for lower electronic states (3 atoms): 4 s on 16 vCPUs (AMD EPYC).", "HSE06-D3(BJ) single point of the bulk crystal in our DFT code, with a search for lower electronic states (3 atoms): 34 s on 16 vCPUs (AMD EPYC).", "ωB97M-V single point of the bulk crystal in our DFT code, with a search for lower electronic states (3 atoms): 17 s on one H200."]}